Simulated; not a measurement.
{"formula": "Hf2CoRhAs2", "space_group": "Pm", "property": "Bader charges", "method": {"name": "r²SCAN, with Bader's analysis of the density", "program": "our DFT code", "known_error": "In our tests on over 100 crystals, our DFT code's and VASP's mean charges of an element differed by 0.01 e in the median, and by about 0.3 e at most, in perchlorates, where our DFT code's match a calculation with all the electrons."}, "notes": ["Sites are numbered by element in the order of the structure's list, and are given only where an element's atoms differ by 0.05 e or more.", "A Bader charge is not an oxidation state: in a salt it's usually smaller, and in an alloy it also counts how the atoms share the space.", "Our own script averages the atoms' charges, and gives any maximum of the density on a bond between two like atoms of a non-metal or metalloid to those atoms.", "The values leave out spin–orbit coupling.", "The remaining notes are on the crystal's structure and ground state.", "r²SCAN puts the magnetic metals Cr, Fe and Co too low in energy beside many of their compounds, so one that has been made can seem unstable, most of all where that element is among its competing phases."], "values": {"mean_charges_e": {"Hf": 1.69, "Co": -0.72, "Rh": -1.07, "As": -0.8}, "charges_of_unlike_sites_e": {"Hf1": 1.69, "Hf2": 1.72, "Hf3": 1.67, "Hf4": 1.68, "Hf5": 1.65, "Hf6": 1.69, "Hf7": 1.75, "Hf8": 1.67, "As1": -0.92, "As2": -0.8, "As3": -0.74, "As4": -0.72, "As5": -0.81, "As6": -0.72, "As7": -0.86, "As8": -0.8}, "mean_basin_volumes_Å3": {"Hf": 13.9, "Co": 14.2, "Rh": 19.2, "As": 21.1}}, "structure": {"cell": {"a": 7.255, "b": 4.17, "c": 13.868, "beta": 99.71}, "sites": [["Hf", "1a", 0, 0, 0], ["Hf", "1a", 0.2408, 0, 0.7483], ["Hf", "1a", 0.4885, 0, 0.4874], ["Hf", "1a", 0.7522, 0, 0.2482], ["Hf", "1b", 0.2362, 0.5, 0.246], ["Hf", "1b", 0.4806, 0.5, 0.9935], ["Hf", "1b", 0.7388, 0.5, 0.7443], ["Hf", "1b", 0.9896, 0.5, 0.4877], ["Co", "1a", 0.0569, 0, 0.1851], ["Co", "1a", 0.3006, 0, 0.9333], ["Co", "1a", 0.8046, 0, 0.4294], ["Co", "1b", 0.3015, 0.5, 0.428], ["Rh", "1a", 0.5504, 0, 0.6793], ["Rh", "1b", 0.0521, 0.5, 0.6806], ["Rh", "1b", 0.5553, 0.5, 0.1835], ["Rh", "1b", 0.8038, 0.5, 0.9344], ["As", "1a", 0.1182, 0, 0.3686], ["As", "1a", 0.3583, 0, 0.1186], ["As", "1a", 0.6056, 0, 0.8722], ["As", "1a", 0.8625, 0, 0.6102], ["As", "1b", 0.1228, 0.5, 0.8729], ["As", "1b", 0.3608, 0.5, 0.6095], ["As", "1b", 0.6179, 0.5, 0.3729], ["As", "1b", 0.8776, 0.5, 0.1249]], "relaxed_in": "r²SCAN", "starting_structure": "a calculated one from the Open Quantum Materials Database"}, "ground_state": {"method": "r²SCAN", "program": "our DFT code", "energy_above_hull_meV_per_atom": 16, "magnetic_order": "none"}, "notes_on_the_results": {"notes": ["The remaining notes are on the crystal's structure and ground state.", "At its size, the gap in r²SCAN is typically 20 to 40% too narrow, by our tests, and can be under half the real one."]}, "run_times": {"this_property": ["Our DFT code, r²SCAN single point with Bader charges (24 atoms, 100 k-points): 1.8 min on 16 vCPUs (Intel Xeon)."]}}